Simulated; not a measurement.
{"formula": "Sr2ZrIrO6", "space_group": "I4/m", "property": "phonon spectrum", "method": {"name": "harmonic phonons by finite displacements in r²SCAN", "program": "Our DFT code for the forces and phonopy 4.13 for the interpolation, with our own scripts for the force constants and sums", "known_error": "In our tests of r²SCAN, 11 of 136 crystals with a measured structure had an imaginary mode, and in 7 crystals whose lowest mode was at 20i to 73i cm⁻¹, VASP's lay within 9 cm⁻¹ of it."}, "notes": ["The force constants are from frozen waves at 4 distinct wavevectors, on a superlattice that is at least 11 Å across. The softest waves were calculated again with more k-points.", "The electrons are smeared by 0.15 eV, which weakens any anomaly that comes from the Fermi surface.", "The zone's boundary is listed only where a wave doubles the cell.", "The k-points can move a metal's low modes far: in our tests a denser mesh raised one by half in one metal, and made a large imaginary one real in another.", "The spectrum is that of this magnetic state, and weak moments that the real metal lacks could hide an instability.", "The dispersion's lines are in the reciprocal axes of the conventional cell, and run from Γ up to the wave that doubles the primitive cell. A point with * is interpolated, which is least sure for the lowest branches, and can make a real mode imaginary.", "A negative frequency is an imaginary one.", "Wavevectors q are in the reciprocal axes of the conventional cell.", "The values leave out spin–orbit coupling.", "The remaining notes are on the crystal's structure and ground state.", "Without a U, r²SCAN can turn an insulating oxide or halide with moments into a metal.", "The magnetic orders were compared without spin–orbit coupling, which is strong on Ir, and can change which is lowest.", "r²SCAN can give a metal moments that are too large, or that the real one lacks, and can choose the wrong order."], "caution": "Some of these results are doubtful; see the notes after them.", "values": {"has_imaginary_modes": true, "most_imaginary_frequency_cm-1": -35, "most_imaginary_at": "Γ", "highest_frequency_cm-1": 817, "optical_frequencies_at_gamma_cm-1": [-35, -35, 115, 115, 129, 129, 135, 139, 184, 268, 268, 271, 290, 290, 316, 336, 336, 348, 365, 365, 369, 598, 598, 600, 624, 626, 817], "frequencies_at_zone_boundary_cm-1": {"q = (1/2, 1/2, 0)": [-30, 82, 96, 96, 101, 117, 126, 127, 132, 147, 218, 245, 247, 252, 266, 272, 283, 310, 326, 335, 364, 369, 394, 421, 448, 587, 589, 597, 624, 778], "q = (1/2, 0, 1/2)": [80, 91, 97, 97, 107, 114, 148, 152, 158, 168, 181, 200, 226, 253, 261, 261, 291, 298, 300, 309, 349, 375, 379, 422, 571, 575, 598, 639, 641, 799], "q = (0, 0, 1)": [85, 85, 88, 88, 101, 121, 124, 124, 155, 180, 223, 231, 231, 232, 232, 290, 290, 318, 318, 326, 357, 357, 397, 427, 593, 595, 595, 620, 627, 780]}, "dispersion_cm-1": {"(ζ, 0, 0)": {"ζ = 0": [-35, -35, 0, 0, 0, 115, 115, 129, 129, 135, 139, 184, 268, 268, 271, 290, 290, 316, 336, 336, 348, 365, 365, 369, 598, 598, 600, 624, 626, 817], "ζ = 1/2*": [83, 87, 98, 99, 106, 117, 127, 148, 158, 158, 170, 192, 227, 246, 266, 280, 288, 301, 313, 330, 338, 361, 398, 407, 573, 583, 610, 627, 639, 794], "ζ = 1": [85, 85, 88, 88, 101, 121, 124, 124, 155, 180, 223, 231, 231, 232, 232, 290, 290, 318, 318, 326, 357, 357, 397, 427, 593, 595, 595, 620, 627, 780]}, "(ζ, ζ, 0)": {"ζ = 0": [-35, -35, 0, 0, 0, 115, 115, 129, 129, 135, 139, 184, 268, 268, 271, 290, 290, 316, 336, 336, 348, 365, 365, 369, 598, 598, 600, 624, 626, 817], "ζ = 1/12*": [-35, 21, 25, 41, 42, 115, 117, 127, 130, 134, 139, 186, 264, 269, 270, 290, 292, 313, 332, 340, 341, 367, 371, 371, 590, 600, 602, 620, 633, 815], "ζ = 1/4*": [-34, 64, 65, 106, 110, 113, 114, 126, 137, 139, 165, 204, 235, 268, 270, 284, 285, 301, 321, 333, 371, 375, 375, 382, 548, 587, 605, 607, 649, 800], "ζ = 1/2": [-30, 82, 96, 96, 101, 117, 126, 127, 132, 147, 218, 245, 247, 252, 266, 272, 283, 310, 326, 335, 364, 369, 394, 421, 448, 587, 589, 597, 624, 778]}, "(0, 0, ζ)": {"ζ = 0": [-35, -35, 0, 0, 0, 115, 115, 129, 129, 135, 139, 184, 268, 268, 271, 290, 290, 316, 336, 336, 348, 365, 365, 369, 598, 598, 600, 624, 626, 817], "ζ = 1/2*": [48, 48, 100, 100, 108, 118, 119, 119, 152, 160, 160, 183, 243, 265, 265, 277, 277, 320, 322, 322, 372, 372, 385, 387, 585, 597, 597, 626, 628, 801], "ζ = 1": [85, 85, 88, 88, 101, 121, 124, 124, 155, 180, 223, 231, 231, 232, 232, 290, 290, 318, 318, 326, 357, 357, 397, 427, 593, 595, 595, 620, 627, 780]}}, "density_of_states": {"bin_width_cm-1": 50, "percent_of_modes": [1, 11, 17, 8, 7, 13, 10, 8, 4, 0, 1, 7, 8, 0, 0, 3, 1], "percent_imaginary": 0.2}, "mean_frequency_cm-1": null, "zero_point_energy_meV_per_atom": null, "vibrational_entropy_J_per_K_mol_atoms": null, "isochoric_heat_capacity_J_per_K_mol_atoms": null}, "structure": {"cell": {"a": 5.663, "c": 8.141}, "sites": [["Sr", "4d", 0, 0.5, 0.25], ["Zr", "2a", 0, 0, 0], ["Ir", "2b", 0, 0, 0.5], ["O", "4e", 0, 0, 0.2538], ["O", "8h", 0.2142, 0.2959, 0]], "relaxed_in": "r²SCAN", "starting_structure": "a calculated one, made by putting other elements into a structure from the Materials Project or the Crystallography Open Database and relaxing it with the learned potential PET-OMat"}, "ground_state": {"method": "r²SCAN", "program": "our DFT code", "energy_above_hull_meV_per_atom": 0, "magnetic_order": "ferromagnetic"}, "notes_on_the_results": {"notes": ["There are imaginary modes at 2 of the 4 wavevectors that were calculated. The lowest calculated mode is 35i cm⁻¹ at Γ. It has 92% of its kinetic energy on O. O moves furthest. So in r²SCAN the crystal would distort at 0 K, but that functional can invent such a mode in a magnetic metal. In our test it gave a stable ferromagnet (hcp Co) a mode of about 250i cm⁻¹ in two codes, where PBEsol has a real one at 266 cm⁻¹.", "The sums over the modes don't count as values, since they need every mode to be real. With every imaginary mode, which is 0.2% of all, taken as a real one of the same size, the sums over the zone give a mean frequency of 302 cm⁻¹, a zero-point energy of 56.2 meV per atom, and at 298 K an entropy of 23.7 and a heat capacity of 20.3 J/(K·mol of atoms). The lowest gap in the spectrum runs from 650 to 778 cm⁻¹.", "It's calculated as a metal, without LO–TO splitting, so if the real crystal has a gap, the top of each band of modes may be too low.", "The forces are those of its calculated ferromagnetic order at 0 K.", "The remaining notes are on the crystal's structure and ground state.", "The Ir ions lie on a symmetry axis and, by a rough count from the net moment, may have their d level partly filled. Uniform strains that split it led to no clearly lower state, but no run started from a Jahn–Teller distortion that alternates from ion to ion. So r²SCAN could have missed a gap that needs such a distortion, or an order of the orbitals or charges.", "Spin–orbit coupling takes the ground state's largest spin moment from 0.46 to 0.15 μB."]}, "run_times": {"this_property": ["Our DFT code, r²SCAN single point, 72 runs (spin-polarised): from 11 s (10 atoms, 8×8×8 k-mesh) to 3.7 min (20 atoms, 768 k-points) on 16 vCPUs (AMD EPYC), summing to 1.7 h.", "phonopy, phonon spectrum and thermal properties from given force constants (10 atoms): 2 s on 4 vCPUs (AMD EPYC).", "phonopy, phonon density of states from given force constants (10 atoms): 2 s on 4 vCPUs (AMD EPYC).", "phonopy, phonon dispersion from given force constants (10 atoms): 2 s on 4 vCPUs (AMD EPYC).", "Together these used 28 vCPU-hours."]}}